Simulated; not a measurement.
{"formula": "Ba2Ni3F10", "space_group": "C2/m", "property": "band gap and magnetic moments under pressure", "method": {"name": "r²SCAN+U (U = 2.4 eV on Ni), from cells of slightly less and more volume with the shape and atoms relaxed, at 0 K", "program": "dft", "known_error": "In our tests of r²SCAN on nine mostly stiff crystals without moments, the gap's dE/d ln V was on average 1.0 eV from the measured one and its dE/dP 7 meV per GPa, though a soft crystal's error per GPa can be many times that, and those tests say nothing of a magnet's slopes."}, "notes": ["The remaining notes are on the crystal's structure and ground state.", "In our tests on five chlorides and bromides, the gap in r²SCAN with a U was up to 1.5 eV too narrow. We have tested no fluoride, whose gap may be several eV too narrow.", "r²SCAN+U can choose the wrong magnetic order, or give one to a crystal that really has none."], "caution": "Some of these results are doubtful; see the notes after them.", "values": {"gap_slope_with_pressure_meV_per_GPa": null, "gap_slope_with_log_volume_eV": null, "least_direct_gap_slope_with_log_volume_eV": -0.97, "log_moment_slope_with_log_volume": 0.02, "hydrostatic_bulk_modulus_GPa": 79.7}, "structure": {"cell": {"a": 18.574, "b": 5.948, "c": 7.811, "beta": 111.76}, "sites": [["Ba", "4i", 0.1146, 0, 0.7213], ["Ba", "4i", 0.2181, 0, 0.3145], ["Ni", "4g", 0, 0.2465, 0], ["Ni", "4i", 0.3225, 0, 0.9811], ["Ni", "4i", 0.4258, 0, 0.5398], ["F", "4e", 0.25, 0.25, 0], ["F", "4h", 0, 0.2729, 0.5], ["F", "4i", 0.0171, 0, 0.1839], ["F", "4i", 0.2631, 0, 0.7155], ["F", "4i", 0.3669, 0, 0.2565], ["F", "4i", 0.4798, 0, 0.8155], ["F", "8j", 0.1119, 0.2408, 0.0293], ["F", "8j", 0.1492, 0.2609, 0.4741]], "relaxed_in": "r²SCAN+U (U = 2.4 eV on Ni)", "starting_structure": "a measured one from the Crystallography Open Database"}, "ground_state": {"method": "r²SCAN+U", "program": "dft", "energy_above_hull_meV_per_atom": 0, "band_gap_eV": 4.97, "magnetic_order": "antiferromagnetic"}, "notes_on_the_results": {"notes": ["With 2% less and more volume (steps of 0.02 in ln V), and the shape and atoms relaxed, in the same magnetic order, the pressure changes by +1.67 and −1.52 GPa, which is a bulk modulus of 79.7 GPa. Each 1% of volume changes a by 0.24%, b by 0.29% and c by 0.50%, and the angles too.", "The r²SCAN+U gap changes by −20 meV when squeezed and by +9 meV when stretched. Those make no single slope. The squeezed side alone gives a dE/d ln V of 1.00 eV and the stretched side 0.43, and neither counts as a result.", "The least direct gap changes by +16 meV when squeezed and by −23 meV when stretched, so its dE/d ln V is −0.97 eV and its dE/dP is 12.2 meV per GPa.", "The integral of the spin density's size, which is 0.39 μB per atom, changes by −0.03% when squeezed and by +0.03% when stretched, so d ln m/d ln V is 0.02.", "A slope of under 1 eV in the volume is within the method's error, so even its sign is unsure."]}, "run_times": {"this_property": ["r²SCAN+U relaxation in a fixed cell, 9 runs (60 atoms, 54 k-points, spin-polarised): from 1.7 min (3 steps) to 8.0 min (5 steps) on 16 vCPUs (AMD EPYC), summing to 28 min.", "r²SCAN+U single point with band energies, 3 runs (60 atoms, 54 k-points, bands at 29 k-points, spin-polarised): 2.0 min each on 16 vCPUs (AMD EPYC), summing to 6.1 min.", "Together these used 9.1 vCPU-hours."]}}